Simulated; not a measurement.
{"formula": "TlTaS3", "space_group": "Pnma", "property": "relaxed structure and ground state", "method": {"name": "PBEsol", "program": "VASP 6.6.1", "in_general": "The crystal is relaxed with density functional theory in VASP, a plane-wave PAW code, using PBEsol, a GGA functional, with spin. DFT starts from a learned potential's guess (PET-MAD or PET-OMat) where that lies near the starting structure, and from the starting structure too where the guess goes far. A few collinear magnetic orders are tried wherever a moment survives, and the relaxation keeps the starting symmetry unless such an order lowers it. All this is at 0 K, for perfectly ordered crystals, without zero-point energy, spin–orbit coupling, a Hubbard U or long-range dispersion forces. VASP gives the energies, forces and stresses, and our own optimiser moves the atoms and the cell, with the stress corrected for the finite cutoff.", "caveats": ["Spin–orbit coupling, which is left out, may narrow or close this gap. In our tests on 202 insulators with thallium, pooled over methods from PBE and r²SCAN to hybrids and G₀W₀, it took 0.15 eV off the gap in the median, and up to 1.0."]}, "values": {"volume_Å3_per_atom": 22.41, "density_g_per_cm3": 7.13, "formation_energy_eV_per_atom": -0.802, "band_gap_eV": 0.23, "least_direct_gap_eV": 0.26, "magnetic_order": "none"}, "structure": {"cell": {"a": 9.138, "b": 3.465, "c": 14.156}, "sites": [["Tl", "4c", 0.0245, 0.25, 0.1726], ["Ta", "4c", 0.3389, 0.25, 0.9306], ["S", "4c", 0.2447, 0.25, 0.7837], ["S", "4c", 0.3137, 0.25, 0.5008], ["S", "4c", 0.4749, 0.25, 0.0996]], "relaxed_in": "PBEsol", "starting_structure": "a measured one from the Crystallography Open Database", "before_relaxation": {"space_group": "Pnma", "cell": {"a": 9.228, "b": 3.503, "c": 14.209}, "sites": [["Tl", "4c", 0.0272, 0.25, 0.1708], ["Ta", "4c", 0.3393, 0.25, 0.9306], ["S", "4c", 0.2454, 0.25, 0.7854], ["S", "4c", 0.3105, 0.25, 0.5015], ["S", "4c", 0.4758, 0.25, 0.1]]}}, "measured": ["Measured at an unlisted temperature: a = 9.228 Å, b = 3.503 Å and c = 14.209 Å (Teske et al., Zeitschrift für anorganische und allgemeine Chemie 628, 1511, 2002; COD 1535386). The relaxed volume is 2.4% smaller. In the measured cell, the relaxed fractional coordinates put every atom within 0.04 Å of its measured place."], "notes_on_the_results": {"notes": ["Relaxed TlTaS₃: space group Pnma, 20 atoms in the primitive cell, 22.41 Å³ per atom, 7.13 g/cm³", "Neighbours: Tl has 8 S at 3.07 to 3.33 Å and 2 Tl at 3.47 Å. Ta has 6 S at 2.25 to 2.69 Å [TaS₆ octahedron, uneven bonds, angles 81 to 99°]. S1 has 1 Ta at 2.25 Å and 4 Tl (2 at 3.07 and 2 at 3.15 Å). S2 has 2 Ta at 2.44 Å (91° apart) and 3 Tl (1 at 3.12 and 2 at 3.33 Å). S3 has 3 Ta (2 at 2.47 and 1 at 2.69 Å) and 1 Tl at 3.26 Å. The shortest Ta–Ta distance is 3.47 Å.", "Formation energy: −0.802 eV per atom, from hcp Tl (space group P6_3/mmc), bcc Ta (space group Im-3m) and orthorhombic S₈ (space group Fddd).", "Magnetism: no moments survive from a start with parallel spins.", "Band gap (PBEsol): 0.23 eV, indirect, from Γ to a point near k = (0.25, 0, 0). At their nearest, the two edges' k-points lie 0.17 Å⁻¹ apart. The least direct gap is 0.26 eV, at a point near k = (0.14, 0, 0). Spin–orbit coupling, which is left out, may narrow or close this gap. In our tests on 202 insulators with thallium, pooled over methods from PBE and r²SCAN to hybrids and G₀W₀, it took 0.15 eV off the gap in the median, and up to 1.0. Here k is in the reciprocal axes of the conventional cell."]}, "run_times": {"this_calculation": ["VASP, PBEsol single point, 2 runs (20 atoms): 1.9 min (12 k-points, spin-polarised, light settings) and 3.1 min (64 k-points) on 32 vCPUs (AMD EPYC).", "The learned potential PET-OMat, finite-difference Hessian to precondition DFT's relaxation, 2 runs (20 atoms): 8 to 12 s each on 4 vCPUs.", "VASP, PBEsol relaxation, 2 runs (20 atoms): 3.1 min (60 k-points, 3 steps) and 5.2 min (20 k-points, 5 steps) on 32 vCPUs (AMD EPYC).", "VASP, PBEsol single point with band energies (20 atoms, 60 k-points, bands at 113 k-points): 4.1 min on 32 vCPUs (AMD EPYC).", "Together these used 9.3 vCPU-hours."]}}